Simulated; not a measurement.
{"formula": "C7H8Br3N", "space_group": "P2_1/c", "property": "electric field gradients and quadrupole couplings", "method": {"name": "r²SCAN+rVV10", "program": "dft", "known_error": "In our tests on 74 crystals, 83 quadrupole couplings of various elements lay typically 10% from the measured ones, and within 25% four times in five, though small ones can be far off."}, "notes": ["The gradients are for atoms at rest. Vzz is the tensor's principal value of largest size. A coupling is the size of eQVzz/h, for the isotope's tabulated quadrupole moment Q (Stone, IAEA, INDC(NDS)-0833, 2021). A site's number counts its element's sites in the structure's order.", "Our tests had no ²H, and no ¹⁴N in a molecule. Where water or a CH₃, NH₃ or NH₄ group turns, a measured coupling is an average, and can be far smaller.", "The remaining notes are on the crystal's structure and ground state.", "In a crystal of molecules, the gap in r²SCAN+rVV10 was typically 35 to 45% narrower than by G₀W₀ in our tests."], "caution": "Some of these results are doubtful; see the notes after them.", "values": {"sites": {"C1": {"Vzz_1e21_V_per_m2": -3.15, "asymmetry": 0.74}, "C2": {"Vzz_1e21_V_per_m2": 3.26, "asymmetry": 0.28}, "C3": {"Vzz_1e21_V_per_m2": 4.04, "asymmetry": 0.54}, "C4": {"Vzz_1e21_V_per_m2": -3.0, "asymmetry": 0.72}, "C5": {"Vzz_1e21_V_per_m2": 4.51, "asymmetry": 0.12}, "C6": {"Vzz_1e21_V_per_m2": 4.35, "asymmetry": 0.48}, "C7": {"Vzz_1e21_V_per_m2": 2.99, "asymmetry": 0.25}, "H1": {"Vzz_1e21_V_per_m2": 2.29, "asymmetry": 0.2, "isotope": "2H", "quadrupole_coupling_size_MHz": 0.158, "highest_NQR_line_MHz": 0.127}, "H2": {"Vzz_1e21_V_per_m2": 2.79, "asymmetry": 0.06, "isotope": "2H", "quadrupole_coupling_size_MHz": 0.193, "highest_NQR_line_MHz": 0.148}, "H3": {"Vzz_1e21_V_per_m2": 2.64, "asymmetry": 0.03, "isotope": "2H", "quadrupole_coupling_size_MHz": 0.182, "highest_NQR_line_MHz": 0.138}, "H4": {"Vzz_1e21_V_per_m2": 2.71, "asymmetry": 0.02, "isotope": "2H", "quadrupole_coupling_size_MHz": 0.188, "highest_NQR_line_MHz": 0.142}, "H5": {"Vzz_1e21_V_per_m2": 2.68, "asymmetry": 0.03, "isotope": "2H", "quadrupole_coupling_size_MHz": 0.185, "highest_NQR_line_MHz": 0.14}, "H6": {"Vzz_1e21_V_per_m2": 2.72, "asymmetry": 0.01, "isotope": "2H", "quadrupole_coupling_size_MHz": 0.188, "highest_NQR_line_MHz": 0.142}, "H7": {"Vzz_1e21_V_per_m2": 2.63, "asymmetry": 0.03, "isotope": "2H", "quadrupole_coupling_size_MHz": 0.182, "highest_NQR_line_MHz": 0.138}, "H8": {"Vzz_1e21_V_per_m2": 2.78, "asymmetry": 0.04, "isotope": "2H", "quadrupole_coupling_size_MHz": 0.192, "highest_NQR_line_MHz": 0.146}, "N": {"Vzz_1e21_V_per_m2": 2.28, "asymmetry": 0.42, "isotope": "14N", "quadrupole_coupling_size_MHz": 1.13, "highest_NQR_line_MHz": 0.966}, "Br1": {"Vzz_1e21_V_per_m2": 78.4, "asymmetry": 0.03, "Vzz_axis": "towards a neighbouring C", "isotope": "79Br", "quadrupole_coupling_size_MHz": 585, "highest_NQR_line_MHz": 293}, "Br2": {"Vzz_1e21_V_per_m2": -4.85, "asymmetry": 0.85, "Vzz_axis": "at 85° to the line to its nearest atom, an H", "isotope": "79Br", "quadrupole_coupling_size_MHz": 36.2, "highest_NQR_line_MHz": 20.1}, "Br3": {"Vzz_1e21_V_per_m2": 78.8, "asymmetry": 0.05, "Vzz_axis": "towards a neighbouring C", "isotope": "79Br", "quadrupole_coupling_size_MHz": 588, "highest_NQR_line_MHz": 294}}}, "structure": {"cell": {"a": 7.406, "b": 14.937, "c": 8.618, "beta": 98.84}, "sites": [["C", "4e", 0.0046, 0.1769, 0.3296], ["C", "4e", 0.1061, 0.609, 0.2412], ["C", "4e", 0.1998, 0.166, 0.3933], ["C", "4e", 0.2473, 0.7224, 0.7016], ["C", "4e", 0.2906, 0.6258, 0.2897], ["C", "4e", 0.3048, 0.6285, 0.6846], ["C", "4e", 0.3619, 0.7105, 0.2703], ["H", "4e", 0.0177, 0.1911, 0.8971], ["H", "4e", 0.0478, 0.5439, 0.2577], ["H", "4e", 0.2115, 0.5902, 0.5997], ["H", "4e", 0.2618, 0.1119, 0.3359], ["H", "4e", 0.2755, 0.2284, 0.3941], ["H", "4e", 0.3792, 0.573, 0.3441], ["H", "4e", 0.445, 0.623, 0.6618], ["H", "4e", 0.5048, 0.725, 0.3108], ["N", "4e", 0.0701, 0.742, 0.6531], ["Br", "4e", 0.2145, 0.1318, 0.6176], ["Br", "4e", 0.2317, 0.0945, 0.9929], ["Br", "4e", 0.3006, 0.5683, 0.8875]], "relaxed_in": "r²SCAN+rVV10", "starting_structure": "a measured one from the Crystallography Open Database"}, "ground_state": {"method": "r²SCAN+rVV10", "program": "dft", "energy_above_hull_meV_per_atom": 160, "magnetic_order": "none"}, "notes_on_the_results": {"notes": ["By Löwdin's projections, Br1's p orbital along the axis of Vzz holds 1.19 electrons, and the two across it 1.96 each on average; Br2's p orbital along the axis of Vzz holds 1.93 electrons, and the two across it 1.87 each on average; Br3's p orbital along the axis of Vzz holds 1.19 electrons, and the two across it 1.96 each on average. These counts move charge from anions to cations, so they compare only between sites with like neighbours, and to about 0.03 electron. In our tests such counts followed large changes of a gradient, but not always those of about 10%.", "Where the asymmetry is near 1, Vzz's sign and axis say little."]}, "run_times": {"this_property": ["r²SCAN+rVV10 single point with electric field gradients (76 atoms, 40 k-points): 15 s on 16 vCPUs (AMD EPYC).", "r²SCAN+rVV10 single point (76 atoms, 40 k-points): 22 s on 16 vCPUs (AMD EPYC).", "Together these used 9.9 vCPU-minutes."]}}